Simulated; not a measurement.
{"formula": "Zr2Ta2Ru", "space_group": "I4/mmm", "property": "relaxed structure and formation energy", "method": {"name": "r²SCAN", "program": "dft", "known_error": "On alloys and other crystals with few anions or none in our tests, it missed measured formation enthalpies by 0.05 eV per atom and volumes by 1.5% on average. Its competing phases and elements may have used any of our builds. Put on one zero, their energies agreed within 0.13 meV per atom in nine of ten, but about one magnetic run in fifty ended in another state."}, "notes": ["A learned potential took the relaxation's first steps, and DFT finished it. No distortion of lower symmetry was looked for, except any that an order of spins or orbitals brings, so the crystal may be unstable against one.", "The values with spin–orbit coupling rest on a further run, with no atom moved. All the others leave it out.", "The hull is built from a list of measured and predicted phases of these elements, in the same method. Most of those were relaxed by a learned potential and then loosely by DFT, which in a few left the potential's cell as it was.", "In our tests the cohesive energies of 22 transition metals missed by 0.4 eV per atom on average, and a compound carries its elements' errors in proportion.", "The states at the Fermi level are averaged over about 0.1 eV.", "The formation energy is relative to ω-Zr (lower in r²SCAN than its usual form), bcc Ta and hcp Ru.", "Our list of phases has no other structure of this formula, so none was compared."], "structure": {"cell": {"a": 3.321, "c": 16.891}, "sites": [["Zr", "4e", 0, 0, 0.4049], ["Ta", "4e", 0, 0, 0.2061], ["Ru", "2a", 0, 0, 0]], "relaxed_in": "r²SCAN", "before_relaxation": {"source": "a calculated one from the Alexandria database", "space_group": "I4/mmm", "cell": {"a": 3.333, "c": 16.951}, "sites": [["Zr", "4e", 0, 0, 0.4046], ["Ta", "4e", 0, 0, 0.2058], ["Ru", "2a", 0, 0, 0]]}}, "values": {"formation_energy_eV_per_atom": -0.226, "energy_above_hull_meV_per_atom": 86, "cohesive_energy_eV_per_atom": 6.94, "band_gap_eV": 0.0, "states_at_fermi_level_per_eV_per_atom": 0.97, "unenhanced_sommerfeld_coefficient_mJ_per_K2_per_mol_of_atoms": 2.29, "density_g_per_cm3": 11.5, "volume_Å3_per_atom": 18.63, "magnetic_order": "none", "formation_energy_with_spin_orbit_eV_per_atom": -0.228, "band_gap_with_spin_orbit_eV": 0.0, "states_at_fermi_level_with_spin_orbit_per_eV_per_atom": 0.98, "dimensions_of_bonding": 3, "is_polar": false, "nearest_neighbours_Å": {"Ta–Ta": 2.78, "Zr–Ru": 2.85}, "neighbours": {"Zr": "4 Ru at 2.85 Å, 5 Ta (4 at 3.01 and 1 at 3.36 Å) and 5 Zr (1 at 3.21 and 4 at 3.32 Å)", "Ta": "8 Ta (4 at 2.78 and 4 at 3.32 Å) and 5 Zr (4 at 3.01 and 1 at 3.36 Å)", "Ru": "8 Zr at 2.85 Å and 4 Ru at 3.32 Å"}, "shortest_distances_of_other_pairs_Å": {"Ta–Ru": 3.48}, "lowest_mixture_of_other_formulas": [{"formula": "Zr2Ta3Ru", "space_group": "P6_3/mmc", "share_of_atoms": 0.8, "formation_energy_eV_per_atom": -0.27, "structure_is_by_analogy": true}, {"formula": "ZrRu", "space_group": "Pm-3m", "share_of_atoms": 0.133, "formation_energy_eV_per_atom": -0.72, "structure_is_from": "the Materials Project"}, {"formula": "Zr", "share_of_atoms": 0.067}], "energy_above_that_mixture_meV_per_atom": 86}, "notes_on_the_results": {"notes": ["No lower state came from starting with parallel or opposed spins."]}, "run_times": {"relaxation_and_ground_state": ["The learned potential PET-MAD, first guess at the structure, which DFT may not use (5 atoms): 12 s on 4 vCPUs (Intel Xeon).", "r²SCAN single point, 16 runs: from 5 s (5 atoms, 512 k-points, light settings) to 19 s (10 atoms, 256 k-points, spin-polarised, light settings) on 4 vCPUs (AMD EPYC), summing to 2.7 min.", "r²SCAN single point (10 atoms, 288 k-points, spin-polarised, light settings): 11 s on 16 vCPUs (AMD EPYC).", "r²SCAN relaxation (5 atoms, 512 k-points, 5 steps): 10 s on 4 vCPUs (AMD EPYC).", "r²SCAN relaxation (5 atoms, 1,125 k-points, 4 steps): 6 s on 16 vCPUs (AMD EPYC).", "r²SCAN single point with band energies (5 atoms, 576 k-points, bands at 218 k-points): 6 s on 4 vCPUs (AMD EPYC).", "r²SCAN single point with density of states (5 atoms, 243 k-points, 1,944-point k-mesh for the density of states): 6 s on 4 vCPUs (AMD EPYC).", "r²SCAN+SOC single point with density of states (5 atoms, 243 k-points, 1,944-point k-mesh for the density of states): 12 s on 16 vCPUs (AMD EPYC).", "Together these used 21 vCPU-minutes."]}}